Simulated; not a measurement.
{"formula": "CaSiO3", "space_group": "C2/c", "property": "point defect", "of": {"defect": "interstitial Si"}, "method": {"name": "r²SCAN supercell at one k-point, searched from several starting structures in PBEsol, corrected for its size, and set against HSE06's band edges", "program": "VASP 6.6.1, with our DFT code for the band edges and the permittivity, and pydefect 0.10.1 for the correction", "known_error": "This sort of defect wasn't checked systematically, but donors' levels deeper than 0.1 eV were 0.4 eV from measured ones on average, and anion vacancies' 0.6 eV; formation energies were 0.5 eV off for Schottky and Frenkel pairs, nearly all in halides, and a like calculation of neutral oxygen vacancies was 0.8 eV off."}, "notes": ["Charges from +4 to 0 were calculated, in a supercell of 180 atoms whose images lie 11.8 Å apart. There, at one mean-value k-point, away from Γ, VASP relaxed 19 defect structures with PBEsol, and then, with r²SCAN, the best at each charge that the defect held. A relaxation stops, often at its first step in the second functional, once it is predicted to gain under 4 meV more in the first or 8 meV in the second, and that gain is counted. One that runs out of steps may have up to 50 meV left. The size correction (after Kumagai and Oba) uses a static permittivity of 7.6 to 10.1 by axis.", "The remaining notes are on the crystal's structure and ground state.", "A real form can lie above another if it is made at high pressure or temperature. DFT can also misrank two forms, as r²SCAN puts rutile above anatase, and hcp Co above bcc.", "The gap in r²SCAN is typically 20 to 30% too narrow, by our tests."], "caution": "Some of these results are doubtful; see the notes after them.", "values": {"host_band_gap_eV": 6.54, "stable_charges": [4, 2, 0], "further_charges_may_be_stable": true, "transition_levels": [{"charges": "+4/+2", "above_valence_band_eV": 3.19, "below_conduction_band_eV": 3.35}, {"charges": "+2/0", "above_valence_band_eV": 4.6, "below_conduction_band_eV": 1.94}], "formation_energy_with_fermi_level_at_valence_band_top_eV": {"+4": -10.69, "+3": -6.84, "+2": -4.31, "+1": 0.36, "0": 4.89}, "formation_energy_with_fermi_level_in_mid_gap_eV": 2.23, "growth_for_these_energies": {"favours_the_defect": "most", "chemical_potentials_from_elements_at_0_K_eV": {"Si": 0.0}, "in_equilibrium_with": ["elemental Si"]}, "opposite_growth": {"chemical_potentials_from_elements_at_0_K_eV": {"Si": -7.03}, "in_equilibrium_with": ["O₂ gas at 1000 K and 1 bar", "solid Ca₃Si₂O₇ from the Materials Project"], "adds_to_formation_energy_eV": 7.03}, "capture_of_a_carrier": {"charge_before": 0, "captures": "hole", "zero_phonon_line_eV": 4.53, "relaxation_energy_eV": 1.64, "mean_phonon_energy_meV": 71, "huang_rhys_factor": 22.9, "classical_barrier_to_nonradiative_capture_eV": 1.28, "emission_peak_if_radiative_eV": 2.89, "emission_width_at_300_K_eV": 0.86}}, "structure": {"cell": {"a": 6.826, "b": 11.846, "c": 19.59, "beta": 90.65}, "sites": [["Ca", "4a", 0, 0, 0], ["Ca", "4e", 0, 0.0045, 0.25], ["Ca", "4e", 0, 0.3288, 0.25], ["Ca", "4e", 0, 0.6578, 0.25], ["Ca", "8f", 0.0111, 0.3355, 0.5004], ["Si", "8f", 0.0933, 0.1703, 0.6279], ["Si", "8f", 0.2016, 0.2027, 0.1222], ["Si", "8f", 0.2066, 0.4615, 0.1249], ["O", "8f", 0.0517, 0.0574, 0.8739], ["O", "8f", 0.0561, 0.2815, 0.8748], ["O", "8f", 0.1096, 0.3327, 0.1237], ["O", "8f", 0.1452, 0.1491, 0.1936], ["O", "8f", 0.1523, 0.1546, 0.0479], ["O", "8f", 0.1547, 0.4876, 0.6974], ["O", "8f", 0.1581, 0.4849, 0.5524], ["O", "8f", 0.1911, 0.1721, 0.7022], ["O", "8f", 0.2009, 0.1703, 0.5565]], "relaxed_in": "r²SCAN", "starting_structure": "a measured one from the Crystallography Open Database"}, "ground_state": {"method": "r²SCAN", "program": "our DFT code", "energy_above_hull_meV_per_atom": 17, "magnetic_order": "none"}, "notes_on_the_results": {"notes": ["Aligned by the mean electrostatic potential, HSE06's valence-band top lies 0.79 eV below r²SCAN's, and its conduction-band bottom 0.30 eV above r²SCAN's, whose gap is 5.45 eV with the supercell's settings. Unless it is said below, a deep level stays put while those edges move, so its depth changes by that edge's shift.", "The level (+4/+2) takes more than one electron at once (negative U), and there the charge +3 lies 0.66 eV higher. The level (+2/0) takes more than one electron at once, but there the charge +1 lies 0.07 eV higher, so near that a negative U isn't shown.", "At a charge of +2, it has 3 O at 1.75 to 1.78 Å, and 4 O atoms have moved 0.6 to 0.7 Å off their sites. At a charge of +4, it has 4 O at 1.62 Å. At a charge of 0, it has 2 O at 1.83 Å, and one O atom has moved 0.7 Å towards it.", "At a charge of 0 the defect can capture a hole from the valence-band top, which frees 4.53 eV. The atoms then move, by 3.0 amu^½ Å in mass-weighted distance, and give 1.64 eV to phonons, so the emission peaks at 2.89 eV. Of that relaxation, 0.36 eV is the correction for the cell's size, mostly for the ions' polarisation beyond it. The motion and its forces are only those within the cell. By the forces that set off that motion, the phonons' mean energy is 71 meV, and so the Huang–Rhys factor is 23. That makes the band 0.81 eV wide at half its height in the cold, and 0.86 eV at 300 K. The two states' parabolas cross 1.3 eV up, which is the classical barrier to capture without light. Any error in HSE06's gap passes into these energies. This capture is at the level (+1/0), 4.53 eV above the valence-band top and 2.01 eV below the conduction-band bottom. That isn't among the levels above, since the state at a charge of +1 misses being stable by 0.07 eV where it comes nearest. In that state, with one unpaired electron and 50% of the atoms' spin on one Si, it has 2 O at 1.78 Å. Stiff modes rule the phonons' mean energy, so the Huang–Rhys factor is a lower bound. The hole is taken from its band's edge, though by this method it first traps itself in this crystal, by 1.05 eV, which would lower the zero-phonon line by as much. In our tests in GaN, this method's emission peaks were 0.15 to 0.9 eV too low.", "No run was made at a negative charge, since the search stops where PBEsol shows no level of the defect's own for more electrons, so such a state isn't ruled out.", "O₂ is taken as no richer than at 1000 K and 1 bar, and all else is at 0 K. With the Fermi level less than 2.67 eV above the valence-band top its energy is below zero, so it would form until it had pushed the Fermi level back.", "The size correction reaches 2.4 eV, so the energy at a charge of +4 is less sure. Each charge's spin was chosen at a k-point that splits degenerate levels, and in PBEsol unless another came close there, so a higher one may be the true one. Only its likeliest places were calculated, so a lower one may have been missed. Only the nearest neighbours are listed, so longer bonds may be left out. HSE06 often makes so wide a gap too narrow, by a few tenths of an eV or, in the widest, by over 2 eV, so levels may lie further from one edge or both than is given, and one just inside the true gap may be missed. The edges' error also passes into the formation energies of charged states, and of those with a shallow or localised carrier.", "The remaining notes are on the crystal's structure and ground state.", "The crystal lies 17 meV per atom above another structure of this formula, a measured one (COD 9005777) in space group P-1."]}, "run_times": {"this_property": ["Our DFT code, r²SCAN single point (60 atoms, 12 k-points): 9 s on 16 vCPUs (AMD EPYC).", "Our DFT code, HSE06 single point (60 atoms, 9 k-points): 1.7 min on 32 vCPUs (AMD EPYC).", "Our DFT code, r²SCAN single point with band energies (60 atoms, 30 k-points, bands at 4 k-points): 29 s on 16 vCPUs (AMD EPYC).", "Our DFT code, r²SCAN DFPT Γ-point phonons, permittivity and Born charges with their ground state (60 atoms, 12 k-points, further k-points of its own for the field's response): 4.5 min on 16 vCPUs (AMD EPYC).", "pydefect, finite-size charge corrections, 22 runs: 2 to 4 s each on 4 vCPUs, summing to 64 s.", "Its runs, timed or not, include those on the perfect crystal, and any on an element, but not those behind its hull of competing phases."]}}